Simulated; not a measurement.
{"formula": "Cr2Pd9Bi", "space_group": "P4/mmm", "property": "altermagnetism and spin splitting", "method": {"name": "r²SCAN", "program": "dft", "known_error": "Its classing of a given order agreed with a second analysis for all 137 antiferromagnets in our tests, so it is as sure as the calculated order and structure."}, "notes": ["The values leave out spin–orbit coupling.", "The remaining notes are on the crystal's structure and ground state.", "r²SCAN puts the magnetic metals Cr, Fe and Co too low in energy beside many of their compounds, so one that has been made can seem unstable, most of all where that element is among its competing phases.", "r²SCAN can give a metal moments that are too large, or that the real one lacks, and can choose the wrong order."], "structure": {"cell": {"a": 3.977, "c": 11.801}, "sites": [["Cr", "2g", 0, 0, 0.3429], ["Pd", "1c", 0.5, 0.5, 0], ["Pd", "2e", 0, 0.5, 0.5], ["Pd", "2h", 0.5, 0.5, 0.3386], ["Pd", "4i", 0, 0.5, 0.1786], ["Bi", "1a", 0, 0, 0]], "relaxed_in": "r²SCAN", "starting_structure": "a calculated one from the Alexandria database"}, "values": {"is_altermagnet": false, "largest_spin_moment_within_a_sphere_μB": 3.43}, "ground_state": {"method": "r²SCAN", "program": "dft", "energy_above_hull_meV_per_atom": 10, "magnetic_order": "antiferromagnetic"}, "notes_on_the_results": {"notes": ["In the calculated order, spins are opposed in all of the Cr–Cr pairs at 3.71 Å and in all at 3.98 Å. The real crystal's pattern can be another.", "It isn't an altermagnet, since a translation takes one spin's atoms to the other's, which makes the two spins' bands the same at every k-point. None of the orders that were searched is one."]}}